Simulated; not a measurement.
{"fragment": "MoI4", "formula": "MoI4", "covered_by": "N(CH3)2*, 5 in the cell, or 3.7 a nm²", "face": "Mo₃Si(110)", "about": "Part of a network of reactions for the thermal atomic layer deposition of Mo3Si on itself. The slab was cut from the crystal at rev-vdW-DF2's lattice (a = 4.891 Å), and is 6.7 Å thick, with its lowest 44% of atoms held and Si outermost. In rev-vdW-DF2 it had the lowest surface energy of 15 endings of 5 low-index faces that aren't polar, each in its smallest cell, at chemical potentials midway between those of the film's equilibria with its two neighbouring solids. In rev-vdW-DF2's tests of this slab with Cl, CO and an adatom, a finer k-mesh than the energies' moved an energy of adsorption by up to 0.008 eV (0.5%), a wider cell (where the site was the same) by 0.005 eV (0.3%), and more held layers by 0.05 eV (3.1%), where the percentages are of those energies' mean size.", "method": "Plane-wave PAW DFT in our DFT code. rev-vdW-DF2 made the structures and vibrations, from starts that learned potentials proposed, and r²SCAN+rVV10, optB88-vdW and RPBE are single points on those structures. optB88-vdW is close kin to rev-vdW-DF2, so their agreement shows little. RPBE has no dispersion, so it binds large fragments too weakly, to the slab and to each other. A star marks what is adsorbed. Energies are electronic, with no zero-point energy unless they say so. PET-MAD ran with D3 dispersion. The slab is Mo48Si24, with its lowest 32 atoms held, in a cell of 1.35 nm² by 25 Å, with a dipole correction. Its k-mesh is 2×2 shifted for structures and 3×3 shifted for energies, which are extrapolated from a Gaussian smearing of 0.2 eV. Each energy had a search for lower electronic states. rev-vdW-DF2's also tested for a magnet, and the other methods have spin only where it found one. In a bond or a structure the slab's atoms are marked (s) and the layer's (l), and z is from the slab's highest atom under the layer alone. Atoms count as bonded within 1.22 times the sum of their covalent radii plus 0.1 Å, and hollows of different stacking aren't told apart. Wavenumbers are with the slab held still, so by the reduced mass the stretch of a bond to one of its atoms is too low, by up to about half where that atom is much the lighter. The layer is held still too, so the stretch of a heavy atom's bond to one of its light atoms can be several times too low. The layer's copies are spectators, and whatever the equation names is added to them. Every structure has that same count, which stay whole on the slab but are arranged anew, and its energy is taken against the layer alone, as its own search arranged it, which needn't be the lowest way. What is added can squeeze the spectators into the rest of a small cell, which can cost more than on a wide face at this coverage. Only a metal atom that is added, bare or in a complex, may bond to spectators, and not if one of its ligands is their like. Any other bond to one counts as another species, and so as another step. Whether such a layer would form, or last at a process's temperature, isn't tested here.", "the_layer_alone_in_rev-vdW-DF2": {"copies_by_their_bonds": {"N to 1 Mo and 1 Si": 3, "N to 1 Si": 2}}, "known_errors": ["Against 9 binding energies of H, O and small molecules on Ru, Rh and Ir, derived from measurements, the mean absolute error was 0.33 eV (29% of the mean size) in rev-vdW-DF2, 0.49 (43%) in r²SCAN+rVV10, 0.33 (29%) in optB88-vdW and 0.29 (25%) in RPBE. In rev-vdW-DF2, all of them were too strong. RPBE's error is mostly that of NH₃ and two alkanes, which it binds too weakly or not at all. In rev-vdW-DF2, 7 differences between them of over 0.2 eV (0.61 on average) were 25% off, and 100% had the right sign. So rev-vdW-DF2 missed our pass mark (0.2 eV and 25%, with differences under 50% off and 85% right in sign). Trends between faces are barely tested. No measured case had a halogen, a precursor or a large ligand, or was on Mo or a compound.", "In all 26 whole reactions that were checked against tabulated enthalpies (of metal halides, carbonyls and RuO₄), all four methods put the way from the gaseous precursor to the film too far uphill, by a mean 1.6 to 1.9 eV a molecule (47% to 57% of the mean size). Their spread doesn't show this error, and how it's shared among the steps is unknown.", "That check is of clean faces. Among spectators only two values were checked, water's binding among O on Ru and CO's barrier to burning among O on Rh (with 0.44 of a layer, against the measured 0.5), and the mean absolute error was 0.18 eV (20% of the mean size) in rev-vdW-DF2, 0.33 (37%) in r²SCAN+rVV10, 0.18 (21%) in optB88-vdW and 0.27 (30%) in RPBE. These are too few for a pass.", "A lower arrangement may exist. A fragment that is no step's reactant has seldom had such a start.", "Of 161 random states and tops on covered faces, a search twice as long from another seed found one lower by over 0.1 eV for 29 (18%), by 1.12 eV at most, and only a higher one for 25. It found one for 1 of the 2 that had none.", "In 14 random cases with no spin in the narrower cells, VASP's r²SCAN+rVV10 gave the saddles' heights over their two ends within 0.008 eV of this program's on average (1.0% of their mean size), and 0.04 eV at worst."], "search": "The learned potential PET-MAD relaxed 56 starts, and then 32 changes to the lowest. The starts brought the free molecule down onto the layer or into a hole in it, or took its poses from the clean face, so a lower form may lie behind a barrier. Another learned potential relaxed the lowest again. DFT relaxed 4 of the proposed structures.", "reaction": "MoI4(g) → MoI4*", "its_energy_eV": {"covered": {"rev-vdW-DF2": -1.76, "r²SCAN+rVV10": -1.78, "optB88-vdW": -1.59, "RPBE": 1.66, "range": "3.44 eV, 203% of their mean size (0.19 eV without RPBE)", "signs": "differ, but only by RPBE's"}, "clean": {"rev-vdW-DF2": -4.06, "r²SCAN+rVV10": -3.8, "optB88-vdW": -3.94, "RPBE": -2.04}}, "rise_from_the_clean_face_eV": {"rev-vdW-DF2": 2.29, "r²SCAN+rVV10": 2.03, "optB88-vdW": 2.35, "RPBE": 3.7, "range": "1.67 eV, 64% of their mean size (0.32 eV without RPBE)", "signs": "agree"}, "in_rev-vdW-DF2": {"bonded": "Mo to 2 Mo and 2 Si; I to 1 Mo and 1 Si (×2)", "bonded_on_the_clean_face": "Mo to 1 Mo and 1 Si; I to 1 Si (×2); I to 1 Mo (×2)", "bonds_to_the_slab_Å": {"Mo1–Si(s)": [2.63, 2.65], "Mo1–Mo(s)": [2.68, 2.71], "I2–Si(s)": [2.86], "I2–Mo(s)": [2.97], "I4–Mo(s)": [2.85], "I4–Si(s)": [2.9]}, "own_bonds_Å": {"Mo1–I2": 2.76, "Mo1–I3": 2.91, "Mo1–I4": 2.69, "Mo1–I5": 2.83}, "bader_charge_e": -0.77, "bader_charges_e": {"Mo1": 0.66, "I2": -0.28, "I3": -0.46, "I4": -0.25, "I5": -0.44}, "work_function_eV": {"the_layer_alone": 3.42, "with_it": 4.64}, "wavenumbers_cm-1": "41 46 56 64 69 80 87 89 96 103 116 135 151 200 237", "to_the_nearest_spectators_Å": ["I4–H(l) 2.69", "I3–H(l) 2.78", "I2–H(l) 2.79"], "structure_Å": "Mo1 0.00 0.00 1.54; I2 2.70 0.16 2.07; I3 0.16 -1.70 3.89; I4 -2.59 -0.61 1.93; I5 -0.41 1.99 3.51; Mo(s) -1.56 -0.12 -0.67; Mo(s) 1.53 0.10 -0.66; Si(s) 0.06 -2.08 -0.10; Si(s) -0.11 2.04 -0.12; Si(s) 3.96 -0.80 -0.31; Si(s) -4.06 0.73 -0.18; H(l) -3.74 -2.46 3.50; H(l) -0.30 -4.27 2.90; H(l) 5.36 0.47 1.26"}, "doubts": ["Some of these results are doubtful; see the notes after them."], "notes_on_the_results": {"doubts": ["On PET-MAD 28 of 64 starts of MoI4* on the clean face broke up, so it may split as it lands. Its state is only the lowest that stayed whole."]}, "run_times": ["a search for a fragment's layers with the learned potential PET-MAD (162 atoms): 3,865 s on 16 vCPUs (AMD EPYC).", "anneals by molecular dynamics, and relaxations with a learned potential, and not DFT (117 atoms): 123 s on one shared H100.", "relaxations with a learned potential, and not DFT, 2 runs (117 to 122 atoms): 2 to 3 s each on one shared H100.", "rev-vdW-DF2 relaxation of a slab in our DFT code, 9 runs (117 to 122 atoms): 153 to 1,427 s each on 16 vCPUs (AMD EPYC, Intel Xeon).", "rev-vdW-DF2 single point on a slab in our DFT code, with a search for lower electronic states, 3 runs (117 to 122 atoms): 30 to 552 s each on 16 vCPUs (AMD EPYC, Intel Xeon).", "a search for a fragment's poses with the learned potential PET-MAD (77 atoms): 447 s on 16 vCPUs (AMD EPYC).", "a search for a fragment's poses among spectators with the learned potential PET-MAD (122 atoms): 1,259 s on 16 vCPUs (AMD EPYC).", "r²SCAN+rVV10 single point on a slab in our DFT code, with a search for lower electronic states, 2 runs (117 to 122 atoms): 160 to 270 s each on 16 vCPUs (AMD EPYC, Intel Xeon).", "optB88-vdW single point on a slab in our DFT code, with a search for lower electronic states, 2 runs (117 to 122 atoms): 75 to 241 s each on 16 vCPUs (AMD EPYC, Intel Xeon).", "RPBE single point on a slab in our DFT code, with a search for lower electronic states, 2 runs (117 to 122 atoms): 63 to 142 s each on 16 vCPUs (AMD EPYC, Intel Xeon).", "rev-vdW-DF2 force constants of an adsorbate by finite differences in our DFT code (122 atoms): 1,804 s on 16 vCPUs (Intel Xeon).", "rev-vdW-DF2 relaxation with a molecule's height held in our DFT code, with the learned potential PET-MAD choosing the steps, 2 runs (122 atoms): 565 to 1,308 s each on 16 vCPUs (AMD EPYC, Intel Xeon).", "rev-vdW-DF2 single point on a slab in our DFT code, with a search for lower electronic states (122 atoms): 186 s on 32 vCPUs (AMD EPYC).", "r²SCAN+rVV10 single point on a slab in our DFT code, with a search for lower electronic states (122 atoms): 830 s on 32 vCPUs (Intel Xeon).", "optB88-vdW single point on a slab in our DFT code, with a search for lower electronic states (122 atoms): 281 s on 32 vCPUs (AMD EPYC).", "RPBE single point on a slab in our DFT code, with a search for lower electronic states (122 atoms): 112 s on 32 vCPUs (AMD EPYC)."]}